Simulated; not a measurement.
{"formula": "Rb2KNpO5", "space_group": "Immm", "property": "refractive index and optical absorption", "method": {"name": "r²SCAN by independent particles, moved to HSE06's gap, without excitons, local fields, phonons or spin–orbit coupling", "program": "dft", "known_error": "In our tests on 54 crystals with direct gaps over 1.2 eV, it missed the refractive index measured below the gap by 3% on average, while Abbe numbers were about a quarter too high, and absorption near the edge was often only half the measured."}, "notes": ["The onsets share the error of HSE06's gap. In our three tests on gaps that end in an empty f level, HSE06 without spin–orbit coupling lay 0 to 1.1 eV above the measured optical gap.", "Coordinates of k are in the reciprocal axes of the conventional cell.", "The remaining notes are on the crystal's structure and ground state.", "Where empty 5f levels set the gap, that in r²SCAN can be far narrower than a hybrid functional's, and we haven't tested it against measurement.", "With spin–orbit coupling a gap in r²SCAN is usually too narrow, so it needn't be nearer the real one than the gap without."], "caution": "Some of these results are doubtful; see the notes after them.", "structure": {"cell": {"a": 4.324, "b": 6.222, "c": 13.013}, "sites": [["Rb", "4i", 0, 0, 0.276], ["K", "2b", 0, 0.5, 0.5], ["Np", "2d", 0.5, 0, 0.5], ["O", "2c", 0.5, 0.5, 0], ["O", "8l", 0, 0.2803, 0.1066]], "relaxed_in": "r²SCAN", "starting_structure": "a calculated one from the Alexandria database"}, "values": {"refractive_index_at_long_wavelengths": 1.83, "electronic_permittivity": 3.36, "refractive_index_at_589_nm": 1.89, "refractive_index_at_589_nm_by_polarisation": {"along a": 1.88, "along b": 1.88, "along c": 1.9}, "birefringence_at_long_wavelengths": 0.037, "birefringence_at_589_nm": 0.023, "abbe_number": 20, "onset_of_direct_absorption_at_1_per_μm_eV": 4.17, "onset_above_band_gap_eV": 1.07, "onset_of_direct_absorption_at_10_per_μm_eV": 4.21, "direct_absorption_at_589_nm_per_μm": 0, "efficiency_of_an_ideal_solar_cell_0.5_μm_thick_by_direct_absorption_percent": 0.4}, "ground_state": {"method": "r²SCAN", "program": "dft", "energy_above_hull_meV_per_atom": 14, "magnetic_order": "none"}, "notes_on_the_results": {"notes": ["Every transition is moved up by 1.80 eV, which makes the least direct gap 3.13 eV, as in HSE06. The band gap in HSE06 is 3.10 eV, and without phonons nothing is absorbed between the two.", "The transition across r²SCAN's least direct gap, at a point near k = (0, 0.33, 1), is forbidden or nearly so: its Kane energy 2|p|²/m is under 0.01 eV. No transition at that point up to 3.0 eV higher has a mean Kane energy of 1 eV.", "Direct absorption that is under 1 per μm, but can still matter in a thick piece, begins at the least direct gap of 3.13 eV.", "The polarisations' onsets lie close together: their spread, from where one reaches 1 per μm to where all do, is 0.03 eV.", "Up to 10 eV, the mean ε₂, smoothed by 0.1 eV, has 5 peaks, of which the lowest in energy and the most prominent are 4.3 at 4.3 eV, 3.2 at 6.3 eV, 6.2 at 8.2 eV and 5.1 at 9.6 eV.", "Sunlight (AM1.5G) offers 1.4 mA/cm² above the band gap of 3.10 eV, of which a film 500 nm thick on a mirror, with no reflection at its front, absorbs 0.1. With only the radiative loss of a perfect absorber with that gap, a film's efficiency would be 0.4%. That is as uncertain as the absorption near the edge.", "The shift exceeds the gap that it corrects, so the strength of the absorption near the edge is uncertain. With an empty 5f shell, the real absorption can begin far under HSE06's gap. UO₃'s begins about 1 eV under it (Wei et al., Chem. Sci. 16, 6744, 2025), and uranyl salts absorb from 2.5 eV (Skrodzki et al., Sci. Rep. 8, 11629, 2018), though our HSE06 gives UO₂F₂ a gap of 5.0 eV. If p, d or f levels of Np form a band edge, spin–orbit coupling mixes them, which can brighten a weak or forbidden transition, though not one that parity forbids. r²SCAN misplaces the f levels of Np, so the transitions from or to them are unreliable.", "Spin–orbit coupling, which is left out, narrows the least direct gap by 0.40 eV, and may move the onsets by as much. The Abbe number would be lower, with the edge so near to blue light. A solar cell's efficiency could be far from this one."]}, "run_times": {"this_property": ["HSE06 single point with band energies (9 atoms, 135 k-points, bands at 6 k-points): 2.7 min on 16 vCPUs (Intel Xeon).", "r²SCAN single point with independent-particle optics, 2 runs (9 atoms, 120 k-points): 13 s (1 k-point for the optics, 26 empty bands) and 2.7 min (47 empty bands, k·p interpolation between the k-points) on 4 vCPUs (Intel Xeon).", "Together these used 55 vCPU-minutes."]}}